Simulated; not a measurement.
{"formula": "Ca3TeO6", "space_group": "P2_1/c", "property": "Raman spectrum", "method": {"name": "harmonic modes at Γ, from force constants, Born charges and Raman tensors by perturbation theory in r²SCAN, with Placzek's formula for a powder's areas at 532 nm and 300 K, off resonance", "program": "The DFT code, with our own scripts for the modes, their symmetries and their areas", "known_error": "In our tests on 40 insulators, half of 110 measured Raman lines were met within 1.4%, and nine in ten within 7%; the line of largest area was the one that is measured strongest in 8 of 10 crystals (whose spectra we took from memory), and no efficiency was set against a measured one."}, "notes": ["Strongest means of largest area. Widths aren't calculated, and a narrow line may stand taller.", "Only a few kinds of bond are examined in naming a mode's motion, so it may also stretch others.", "The values leave out spin–orbit coupling.", "The remaining notes are on the crystal's structure and ground state.", "The gap in r²SCAN is typically 20 to 30% too narrow, by our tests."], "values": {"lines_allowed_by_symmetry": 24, "strongest_line_cm-1": 721, "strongest_line_percent_of_area": 55, "strongest_line_efficiency_1e-9_per_cm_per_sr": 180, "total_efficiency_1e-9_per_cm_per_sr": 330, "lines": [{"frequency_cm-1": 121, "symmetry": "Ag", "area_percent_of_strongest": 4, "kinetic_energy_and_motion": "Ca 54%, O 46%"}, {"frequency_cm-1": 134, "symmetry": "Bg", "area_percent_of_strongest": 1, "kinetic_energy_and_motion": "O 71%, Ca 29%; turns TeO₆ groups"}, {"frequency_cm-1": 141, "symmetry": "Ag", "area_percent_of_strongest": 2, "kinetic_energy_and_motion": "O 77%, Ca 23%; turns TeO₆ groups"}, {"frequency_cm-1": 190, "symmetry": "Ag", "area_percent_of_strongest": 1, "kinetic_energy_and_motion": "Ca 93%"}, {"frequency_cm-1": 192, "symmetry": "Bg", "area_percent_of_strongest": 2, "kinetic_energy_and_motion": "Ca 70%, O 30%"}, {"frequency_cm-1": 205, "symmetry": "Bg", "area_percent_of_strongest": 3, "kinetic_energy_and_motion": "O 64%, Ca 36%; turns TeO₆ groups"}, {"frequency_cm-1": 215, "symmetry": "Bg", "area_percent_of_strongest": 5, "kinetic_energy_and_motion": "Ca 53%, O 47%"}, {"frequency_cm-1": 242, "symmetry": "Ag", "area_percent_of_strongest": 5, "kinetic_energy_and_motion": "O 68%, Ca 32%; turns TeO₆ groups"}, {"frequency_cm-1": 255, "symmetry": "Ag", "area_percent_of_strongest": 5, "kinetic_energy_and_motion": "Ca 75%, O 25%"}, {"frequency_cm-1": 258, "symmetry": "Bg", "area_percent_of_strongest": 1, "kinetic_energy_and_motion": "Ca 62%, O 38%"}, {"frequency_cm-1": 284, "symmetry": "Bg", "area_percent_of_strongest": "<1", "kinetic_energy_and_motion": "O 60%, Ca 40%"}, {"frequency_cm-1": 291, "symmetry": "Ag", "area_percent_of_strongest": "<1", "kinetic_energy_and_motion": "O 81%, Ca 19%; turns TeO₆ groups"}, {"frequency_cm-1": 406, "symmetry": "Ag", "area_percent_of_strongest": 4, "kinetic_energy_and_motion": "O 97%; bends TeO₆ groups"}, {"frequency_cm-1": 423, "symmetry": "Bg", "area_percent_of_strongest": 2, "kinetic_energy_and_motion": "O 95%; bends TeO₆ groups"}, {"frequency_cm-1": 439, "symmetry": "Ag", "area_percent_of_strongest": 11, "kinetic_energy_and_motion": "O 100%; bends TeO₆ groups"}, {"frequency_cm-1": 450, "symmetry": "Ag", "area_percent_of_strongest": 9, "kinetic_energy_and_motion": "O 100%; bends TeO₆ groups"}, {"frequency_cm-1": 454, "symmetry": "Bg", "area_percent_of_strongest": 9, "kinetic_energy_and_motion": "O 98%; bends TeO₆ groups"}, {"frequency_cm-1": 471, "symmetry": "Bg", "area_percent_of_strongest": 2, "kinetic_energy_and_motion": "O 100%; bends TeO₆ groups"}, {"frequency_cm-1": 583, "symmetry": "Ag", "area_percent_of_strongest": 4, "kinetic_energy_and_motion": "O 100%; stretches Te–O antisymmetrically"}, {"frequency_cm-1": 601, "symmetry": "Ag", "area_percent_of_strongest": 4, "kinetic_energy_and_motion": "O 100%; stretches Te–O antisymmetrically"}, {"frequency_cm-1": 604, "symmetry": "Bg", "area_percent_of_strongest": 6, "kinetic_energy_and_motion": "O 100%; stretches Te–O antisymmetrically"}, {"frequency_cm-1": 670, "symmetry": "Bg", "area_percent_of_strongest": 1, "kinetic_energy_and_motion": "O 98%; stretches Te–O antisymmetrically"}, {"frequency_cm-1": 721, "symmetry": "Ag", "area_percent_of_strongest": 100, "kinetic_energy_and_motion": "O 100%; stretches Te–O symmetrically"}, {"frequency_cm-1": 722, "symmetry": "Bg", "area_percent_of_strongest": "<1", "kinetic_energy_and_motion": "O 100%; stretches Te–O symmetrically"}], "optical_modes_by_where_symmetry_allows_them": {"Raman": "12Ag + 12Bg", "infrared": "17Au + 16Bu"}, "mean_electronic_permittivity": 3.43}, "structure": {"cell": {"a": 5.566, "b": 5.812, "c": 9.742, "beta": 124.55}, "sites": [["Ca", "2a", 0, 0, 0], ["Ca", "4e", 0.2288, 0.0549, 0.745], ["Te", "2d", 0.5, 0, 0.5], ["O", "4e", 0.1689, 0.1784, 0.4505], ["O", "4e", 0.26, 0.7258, 0.43], ["O", "4e", 0.3885, 0.0542, 0.2752]], "relaxed_in": "r²SCAN", "starting_structure": "a calculated one from the Materials Project"}, "ground_state": {"method": "r²SCAN", "program": "dft", "energy_above_hull_meV_per_atom": 0, "magnetic_order": "none"}, "notes_on_the_results": {"notes": ["In the vibration at 721 cm⁻¹, with the largest move of an atom taken as 0.1 Å, the first-order changes of length include +0.08 to +0.10 Å for Te–O (1.92 to 1.94 Å long) and −0.09 to 0.00 Å for Ca–O (2.26 to 2.70 Å long, and changing most at 2.26).", "For the three strongest lines, the sites with at least 15% of the kinetic energy are: O1 (44%), O2 (28%) and O3 (27%) in the Ag line at 721 cm⁻¹; O3 (39%), O2 (35%) and O1 (26%) in the Ag line at 439 cm⁻¹; O1 (54%), O3 (25%) and O2 (21%) in the Ag line at 450 cm⁻¹. An element's sites are numbered in the structure's order.", "A separate calculation of its harmonic spectrum, by frozen waves, found no imaginary mode at its own wavevectors."]}, "run_times": {"this_property": ["r²SCAN DFPT Γ-point phonons, permittivity and Born charges with their ground state (20 atoms, 36 k-points, further k-points of its own for the field's response): 42 s on 16 vCPUs (AMD EPYC).", "r²SCAN DFPT Raman tensors and χ⁽²⁾ with their ground state (20 atoms, 18 k-points, 32-point k-mesh for the density and further k-points of its own for the field's response): 52 s on 16 vCPUs (AMD EPYC).", "Together these used 25 vCPU-minutes."]}}